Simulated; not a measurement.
{"formula": "Cs3GeCl7", "space_group": "P4/mbm", "property": "refractive index and optical absorption", "method": {"name": "r²SCAN+rVV10 by independent particles, moved to HSE06's gap, without excitons, local fields, phonons or spin–orbit coupling", "program": "dft", "known_error": "In our tests on 54 crystals with direct gaps over 1.2 eV, it missed the refractive index measured below the gap by 3% on average, while Abbe numbers were about a quarter too high, and absorption near the edge was often only half the measured."}, "notes": ["The onsets share the error of HSE06's gap. In our tests on 31 oxides and halides of Zn, Cd, Ga, In, Ge, Sn or Sb, HSE06's gap was nearly always narrower than the measured one, by 0.55 eV on average.", "The remaining notes are on the crystal's structure and ground state.", "The gap of a halide in r²SCAN+rVV10 is typically 25 to 35% too narrow, by our tests."], "structure": {"cell": {"a": 9.81, "c": 7.16}, "sites": [["Cs", "2a", 0, 0, 0], ["Cs", "4h", 0.1793, 0.6793, 0.5], ["Ge", "2d", 0, 0.5, 0], ["Cl", "2b", 0, 0, 0.5], ["Cl", "4g", 0.1645, 0.6645, 0], ["Cl", "8k", 0.3823, 0.8823, 0.2289]], "relaxed_in": "r²SCAN+rVV10", "starting_structure": "a calculated one from the Alexandria database"}, "values": {"refractive_index_at_long_wavelengths": 1.73, "electronic_permittivity": 2.98, "refractive_index_at_589_nm": 1.76, "refractive_index_at_589_nm_by_polarisation": {"across c": 1.76, "along c": 1.75}, "birefringence_at_long_wavelengths": 0.001, "birefringence_at_589_nm": 0.002, "abbe_number": 34, "onset_of_direct_absorption_at_1_per_μm_eV": 3.58, "onset_above_band_gap_eV": 0.08, "onset_of_direct_absorption_at_10_per_μm_eV": 4.58, "direct_absorption_at_589_nm_per_μm": 0, "efficiency_of_an_ideal_solar_cell_0.5_μm_thick_by_direct_absorption_percent": 0.8}, "ground_state": {"method": "r²SCAN+rVV10", "program": "dft", "energy_above_hull_meV_per_atom": 33, "magnetic_order": "none"}, "notes_on_the_results": {"notes": ["Every transition is moved up by 0.91 eV, which makes the least direct gap 3.50 eV, as in HSE06. That is also its band gap.", "The transition across r²SCAN+rVV10's least direct gap, at Γ, is weak: its Kane energy 2|p|²/m is 0.09 eV, as a mean over polarisations (0.12 across c and 0.03 along c). Several states lie at each end, and the Kane energy is summed over those at one end. The first transition at that point whose mean Kane energy is 1 eV or more lies 1.09 eV higher.", "Some polarisation reaches 1 per μm at 3.56 eV, and at 3.82 eV all of them do, a spread of 0.26 eV. By axis, it is first reached at 3.56 eV across c and 3.82 eV along c. In between, the strongest absorption falls back to 1.3 per μm, at 3.82 eV.", "Up to 10 eV, the mean ε₂, smoothed by 0.1 eV, has peaks of 1.4 at 4.7 eV, 0.23 at 6.1 eV, 5.6 at 7.7 eV and 5.0 at 9.4 eV."]}, "run_times": {"this_property": ["HSE06 single point (22 atoms, 16 k-points): 34 s on 32 vCPUs (Intel Xeon).", "r²SCAN+rVV10 single point with independent-particle optics (22 atoms, 24 k-points, 12-point k-mesh for the optics, 210 bands, k·p interpolation between the k-points): 2.7 min on 4 vCPUs (Intel Xeon).", "r²SCAN+rVV10 single point with independent-particle optics (22 atoms, 24 k-points, 1 k-point for the optics, 50 empty bands): 79 s on 4 vCPUs (Intel Xeon).", "Together these used 34 vCPU-minutes."]}}